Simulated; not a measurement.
{"formula": "Mg3HgS4", "space_group": "Pmn2_1", "property": "point defect", "of": {"defect": "Co on Mg's site", "site": ["Mg", "2a", 0, 0.1684, 0]}, "method": {"name": "r²SCAN supercell at one k-point, searched from several starting structures in PBEsol, corrected for its size, and set against HSE06's band edges", "program": "VASP 6.6.1, with our DFT code for the band edges and the permittivity, and pydefect 0.10.1 for the correction", "known_error": "Twenty-nine levels of Ti to Cu, nearly all in tetrahedral semiconductors, were 0.2 eV from measured ones on average, but both in gaps of over 3.5 eV were 0.8 too high; formation energies were 0.5 eV off for Schottky and Frenkel pairs, nearly all in halides, and a like calculation of neutral oxygen vacancies was 0.8 eV off."}, "notes": ["The remaining notes are on the crystal's structure and ground state.", "The gap in r²SCAN is typically 20 to 30% too narrow, by our tests."], "caution": "Some of these results are doubtful; see the notes after them.", "structure": {"cell": {"a": 8.114, "b": 7.025, "c": 6.585}, "sites": [["Mg", "2a", 0, 0.1684, 0], ["Mg", "4b", 0.2501, 0.6662, 0.0005], ["Hg", "2a", 0, 0.8333, 0.4975], ["S", "2a", 0, 0.1791, 0.6277], ["S", "2a", 0, 0.8351, 0.1064], ["S", "4b", 0.2413, 0.3389, 0.1282]], "relaxed_in": "r²SCAN", "starting_structure": "a calculated one from the Alexandria database"}, "values": {"host_band_gap_eV": 3.22, "stable_charges": [2, 1, 0, -1], "transition_levels": [{"charges": "+2/+1", "above_valence_band_eV": 0.03, "below_conduction_band_eV": 3.19}, {"charges": "+1/0", "above_valence_band_eV": 0.75, "below_conduction_band_eV": 2.47}, {"charges": "0/-1", "above_valence_band_eV": 3.15, "below_conduction_band_eV": 0.08}], "formation_energy_with_fermi_level_at_valence_band_top_eV": {"+3": 0.02, "+2": -0.52, "+1": -0.49, "0": 0.27, "-1": 3.41, "-2": 7.24}, "formation_energy_with_fermi_level_in_mid_gap_eV": 0.27, "growth_for_these_energies": {"favours_the_defect": "most", "chemical_potentials_from_elements_at_0_K_eV": {"Co": -0.62, "Mg": -2.87}, "in_equilibrium_with": ["the phases into which the crystal would decompose, in its place", "elemental Hg", "solid HgS from the Materials Project", "solid MgS from the Materials Project", "solid Co₃S₄ from the Materials Project"]}, "unpaired_electrons": {"+2": 5, "+1": 4, "0": 3, "-1": 2}, "capture_of_a_carrier": {"charge_before": 1, "captures": "electron", "zero_phonon_line_eV": 2.47, "relaxation_energy_eV": 0.38, "mean_phonon_energy_meV": 35, "huang_rhys_factor": 10.7, "classical_barrier_to_nonradiative_capture_eV": 2.89, "emission_peak_if_radiative_eV": 2.09, "emission_width_at_300_K_eV": 0.35}}, "ground_state": {"method": "r²SCAN", "program": "our DFT code", "energy_above_hull_meV_per_atom": 29, "magnetic_order": "none"}, "notes_on_the_results": {"notes": ["Charges from +3 to −3 were calculated, in a supercell of 48 atoms whose images lie 9.6 Å apart. There, at one mean-value k-point, away from Γ, VASP relaxed 40 defect structures with PBEsol, and then, with r²SCAN, the best at each charge that the defect held. A relaxation stops, often at its first step in the second functional, once it is predicted to gain under 4 meV more in the first or 8 meV in the second, and that gain is counted. One that runs out of steps may have up to 50 meV left. The size correction (after Kumagai and Oba) uses a static permittivity of 8.0 to 8.7 by axis. Of two sites it is on the one that is lowest at a charge of +1, by 0.09 eV in PBEsol. Its other charges were started only there, and on another site its levels may differ.", "Aligned by the mean electrostatic potential, HSE06's valence-band top lies 0.41 eV below r²SCAN's, and its conduction-band bottom 0.14 eV above r²SCAN's, whose gap is 2.67 eV with the supercell's settings. These values leave out spin–orbit coupling, which hardly changes the ground state's gap. Unless it is said below, a deep level stays put while those edges move, so its depth changes by that edge's shift.", "At a charge of +1, with four unpaired electrons and 77% of the atoms' spin on one Co, it has 4 S at 2.28 Å, where Mg had 4 S at 2.45 Å. At a charge of 0, with three unpaired electrons and 91% of the atoms' spin on one Co, it has 4 S at 2.33 Å, where Mg had 4 S at 2.45 Å. At a charge of +2, with five unpaired electrons and 67% of the atoms' spin on one Co, it has 4 S at 2.23 Å, where Mg had 4 S at 2.45 Å. At a charge of −1, with two unpaired electrons and 93% of the atoms' spin on one Co, it has 4 S at 2.29 to 2.34 Å, where Mg had 4 S at 2.45 Å.", "These energies put the crystal 29 meV per atom above its competing phases of other formulas, which is within the functional's error, so it is taken as level with them, which narrows the chemical potentials' range or fixes them.", "At a charge of +1 the defect can capture an electron from the conduction-band bottom, which frees 2.47 eV. The atoms then move, by 3.5 amu^½ Å in mass-weighted distance, and give 0.38 eV to phonons, so the emission peaks at 2.09 eV. Of that relaxation, 0.17 eV is the correction for the cell's size, mostly for the ions' polarisation beyond it. The motion and its forces are only those within the cell. By the forces that set off that motion, the phonons' mean energy is 35 meV, and so the Huang–Rhys factor is 11. That makes the band 0.27 eV wide at half its height in the cold, and 0.35 eV at 300 K. The two states' parabolas cross 2.9 eV up, which is the classical barrier to capture without light. Any error in HSE06's gap passes into these energies. Stiff modes rule the phonons' mean energy, so the Huang–Rhys factor is a lower bound. This isn't the light of a transition within Co's own d or f shells, which wasn't calculated. In our tests in GaN, this method's emission peaks were 0.15 to 0.9 eV too low.", "Where Co has a partly filled d or f shell, its levels are less sure, since r²SCAN misplaces such a shell. That near the valence-band top, and at so high a charge, (+2/+1) may not lie in the gap at all, given the error of the correction for the cell's size.", "With the Fermi level at the valence-band top, the formation energy is 10.87 eV at a charge of −3. By these runs that charge is never stable, and in a larger cell the defect may not keep it.", "With the Fermi level less than 0.49 eV above the valence-band top its energy is below zero, so it would form until it had pushed the Fermi level back.", "At a charge of +3 and −2, where it isn't stable, the last carriers may be the band's own, which only so small a cell holds near the defect. The size correction reaches 1.7 eV, so the energy at a charge of +3 is less sure. The level (+2/+1) lies inside r²SCAN's own valence band, and would leave the gap if it moved with that edge to HSE06's. The level (0/−1) lies inside r²SCAN's own conduction band, and would leave the gap if it moved with that edge to HSE06's. The level (0/−1) lies so near the conduction-band bottom that the charge −1 may not be stable. By this method, the last hole at a charge of +2 is bound hardly more deeply, if at all, than one that traps itself in the perfect crystal, which gains 0.28 eV with its self-interaction avoided. So it may belong or pass to the host, and that charge may not be stable. Only the nearest neighbours are listed, so longer bonds may be left out. HSE06 often makes so wide a gap too narrow, by a few tenths of an eV or, in the widest, by over 2 eV, so levels may lie further from one edge or both than is given, and one just inside the true gap may be missed. The edges' error also passes into the formation energies of charged states, and of those with a shallow or localised carrier."]}, "run_times": {"this_property": ["Our DFT code, r²SCAN single point (16 atoms, 36 k-points): 15 s on 4 vCPUs (AMD EPYC).", "Our DFT code, HSE06 single point (16 atoms, 36 k-points): 96 s on 16 vCPUs (AMD EPYC).", "Our DFT code, r²SCAN single point with band energies (16 atoms, 54 k-points, bands at 4 k-points): 17 s on 4 vCPUs (AMD EPYC).", "Our DFT code, r²SCAN DFPT Γ-point phonons, permittivity and Born charges with their ground state (16 atoms, 48 k-points, further k-points of its own for the field's response): 66 s on 16 vCPUs (AMD EPYC).", "pydefect, finite-size charge corrections, 45 runs: 2 to 3 s each on 4 vCPUs, summing to 1.7 min.", "Its runs, timed or not, include those on the perfect crystal, and any on an element, but not those behind its hull of competing phases."]}}